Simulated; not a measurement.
{"formula": "PdAu2F8", "space_group": "P2_1/c", "property": "magnetic ordering temperature, exchange couplings and magnons", "method": {"name": "r²SCAN fit to collinear orders' energies, with a classical Monte Carlo", "program": "The DFT code and UppASD 6.0.2", "known_error": "On insulators in our tests, it came within a quarter of the measured ordering temperature for 8 of 17, and was mostly too high."}, "notes": ["The couplings are from the energies of collinear orders, with the relaxed crystal held. 13 runs were made, in cells of up to 44 atoms. The k-meshes have 16 to 36 points.", "The magnons are from linear spin-wave theory without anisotropy.", "The Curie–Weiss temperature is much rougher than an ordering temperature, and can have the wrong sign where couplings compete.", "A coupling's neighbours are the number of such pairs that an atom of its first site has, on average.", "With the same couplings, quantum spins S would have mean-field and Curie–Weiss temperatures (S + 1)/S times as large as these classical ones.", "The values leave out spin–orbit coupling.", "The remaining notes are on the crystal's structure and ground state.", "r²SCAN can choose the wrong magnetic order, or give one to a crystal that really has none."], "caution": "The crystal's structure or ground state is in some doubt; see the notes after the results.", "structure": {"cell": {"a": 5.184, "b": 10.939, "c": 7.657, "beta": 133.35}, "sites": [["Pd", "2a", 0, 0, 0], ["Au", "4e", 0.2526, 0.186, 0.5174], ["F", "4e", 0.0655, 0.6029, 0.2941], ["F", "4e", 0.0691, 0.1552, 0.8574], ["F", "4e", 0.4418, 0.0284, 0.6787], ["F", "4e", 0.4547, 0.7294, 0.1819]], "relaxed_in": "r²SCAN", "starting_structure": "a measured one from the Crystallography Open Database"}, "values": {"neel_temperature_K": 12, "mean_field_temperature_K": 17, "curie_weiss_temperature_K": -11, "model_keeps_the_order": true, "magnon_bandwidth_meV": 5.5, "fastest_magnon_speed_km_per_s": 3.0, "slowest_magnon_speed_km_per_s": 0.94, "mean_spins_with_what_they_induce_μB": {"Pd": 2.0}, "chief_couplings": [{"pair": "Pd–Pd", "distance_Å": 5.18, "neighbours": 2, "spins": "parallel", "J_meV": -0.03}, {"pair": "Pd–Pd", "distance_Å": 5.57, "neighbours": 2, "spins": "parallel", "J_meV": 0.49}, {"pair": "Pd–Pd", "distance_Å": 6.65, "neighbours": 4, "spins": "opposed", "J_meV": -0.86}, {"pair": "Pd–Pd", "distance_Å": 6.68, "neighbours": 4, "spins": "opposed", "J_meV": -0.05}, {"pair": "Pd–Pd", "distance_Å": 7.56, "neighbours": 2, "spins": "parallel", "J_meV": -0.09}]}, "ground_state": {"method": "r²SCAN", "program": "dft", "energy_above_hull_meV_per_atom": 0, "magnetic_order": "antiferromagnetic"}, "notes_on_the_results": {"notes": ["They are fitted to E = −Σ J e·e over pairs of unit vectors, so a positive J favours parallel spins. There are 5 couplings, out to 7.6 Å, which take in those of longer bonds. The fit misses the energies by 0.00 meV per spin, where those energies span 4.4 meV per spin.", "All of one atom's couplings add up to: Pd +4.40 meV. In such a sum each counts as positive where it favours this order. In the model, parallel spins lie 3.6 meV per spin above this order, with the structure held.", "In the model this order is stable against every small turn, so no spiral, canting or other order lies lower.", "The remaining notes are on the crystal's structure and ground state.", "Without a U, the gap in r²SCAN of a compound with moments on an open d shell can be several times too narrow."]}, "run_times": {"this_property": ["r²SCAN single point, 12 runs (spin-polarised): from 10 s (22 atoms, 36 k-points) to 84 s (44 atoms, 16 k-points) on 16 vCPUs, summing to 6.5 min.", "r²SCAN single point (22 atoms, 36 k-points, spin-polarised): 34 s on 4 vCPUs (AMD EPYC).", "UppASD, classical Heisenberg Monte Carlo temperature scan with the model's ground state and spin waves (2 spins and 14 couplings per cell, supercells of some thousands of spins): 33 s on 16 vCPUs (AMD EPYC).", "Together these used 1.9 vCPU-hours."]}}